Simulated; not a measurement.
{"formula": "PbMn2SnO6", "space_group": "R3", "property": "magnetic ground state among collinear orders", "method": {"name": "r²SCAN+U (U = 1.7 eV on Mn)", "program": "dft", "known_error": "On oxides and halides with a U in our tests, it told rightly whether a magnet has a net moment or is an antiferromagnet in 158 of 184, missed measured ordered moments by 0.3 μB on average, and gave an order to 10 of 11 that really have none. Its competing phases and elements may have used any of our builds. Put on one zero, their energies agreed within 0.13 meV per atom in nine of ten, but about one magnetic run in fifty ended in another state."}, "notes": ["The moments are spins alone, and a site's is that within a sphere whose radius is about 0.4 of its atom's shortest bond.", "A label such as Mn1 counts that element's sites, in the structure's order.", "The values with spin–orbit coupling rest on a further run, with no atom moved and the spins started along c. All the others leave it out.", "In our tests on oxides of divalent Mn or Ni, the gap in r²SCAN with a U was mostly too narrow, by up to 1.8 eV."], "caution": "Some of these results are doubtful; see the notes after them.", "structure": {"cell": {"a": 5.351, "c": 14.801}, "sites": [["Pb", "3a", 0, 0, 0], ["Mn", "3a", 0, 0, 0.2211], ["Mn", "3a", 0, 0, 0.7365], ["Sn", "3a", 0, 0, 0.5291], ["O", "9b", 0.0342, 0.6767, 0.8071], ["O", "9b", 0.1058, 0.3356, 0.2912]], "relaxed_in": "r²SCAN+U (U = 1.7 eV on Mn)", "starting_structure": "a calculated one from the Alexandria database"}, "values": {"magnetic_order": "ferromagnetic", "kind_of_order_is_decided_in_this_method": true, "net_moment_μB_per_formula_unit": 8.0, "magnetisation_T": 0.76, "site_moments_μB": {"Mn1": 2.88, "Mn2": 4.1}, "with_spin_orbit": {"sizes_of_spin_moments_μB": {"Mn": {"from": 2.88, "to": 4.1}}, "net_spin_moment_μB_per_formula_unit": 8.0}, "without_it_on_the_same_k_points": {"sizes_of_spin_moments_μB": {"Mn": {"from": 2.88, "to": 4.1}}, "net_spin_moment_μB_per_formula_unit": 8.0}, "list_of_orders": [{"order": "parallel spins", "energy_meV_per_magnetic_atom": 0}, {"order": "spins opposed in all of the Mn1–Mn2 pairs at 3.82 Å and none at 4.10 Å", "energy_meV_per_magnetic_atom": 18.3}, {"order": "spins opposed in 1/3 of the Mn1–Mn2 pairs at 3.82 Å and 1/3 at 4.10 Å", "energy_meV_per_magnetic_atom": 31}, {"order": "spins opposed in 2/3 of the Mn1–Mn2 pairs at 3.82 Å and 1/3 at 4.10 Å", "energy_meV_per_magnetic_atom": 32}, {"order": "spins opposed in none of the Mn1–Mn2 pairs at 3.82 Å and all at 4.10 Å", "energy_meV_per_magnetic_atom": 67}]}, "ground_state": {"method": "r²SCAN+U", "program": "dft", "energy_above_hull_meV_per_atom": 106}, "notes_on_the_results": {"notes": ["By their coarse meshes of k-points, the list's energies can be several meV off.", "The pairs that O bridges at over 140° are Mn–O–Mn at 4.10 Å (157°).", "This is the lowest state found from eight collinear starts. The list's distances and energies, per Mn, are from rougher runs with fewer k-points, on the structure relaxed from parallel spins. With the two compared states relaxed and with the full k-points, the best other state of short period (spins opposed in 1/3 of the pairs at 3.82 Å and 1/3 at 4.10 Å) lies 23 meV per Mn higher. An order that turns over less often, as with two layers up and two down, or unevenly, as with one spin in four, lies closer to parallel spins, at +14.5 meV per Mn with the full k-points, but isn't counted as the best other state. The list leaves out further states, from +48 up."]}}